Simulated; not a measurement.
{"formula": "Sr2IrSi", "space_group": "Amm2", "property": "Mössbauer parameters", "of": {"nucleus": "193Ir"}, "method": {"name": "r²SCAN", "program": "dft", "known_error": "These runs use's own PAW data, which differ from the ground state's."}, "notes": ["Spin–orbit coupling is left out, which can move the gradients at and beside Ir. In our tests it moved some heavy elements' by next to nothing, and Bi's in Bi₂Se₃ by over half."], "structure": {"cell": {"a": 4.226, "b": 4.835, "c": 10.839}, "sites": [["Sr", "2a", 0, 0, 0], ["Sr", "2b", 0.5, 0, 0.2903], ["Ir", "2a", 0, 0, 0.6906], ["Si", "2b", 0.5, 0, 0.6011]], "relaxed_in": "r²SCAN", "starting_structure": "a calculated one from the Open Quantum Materials Database"}, "values": {"sites": {"Ir": {"isomer_shift_mm_per_s": 1.43, "quadrupole_splitting_mm_per_s": -2.91, "Vzz_1e21_V_per_m2": -18.8, "asymmetry": 0.14, "Vzz_axis": "along a"}}}, "ground_state": {"method": "r²SCAN", "program": "dft", "energy_above_hull_meV_per_atom": null, "magnetic_order": "none"}, "notes_on_the_results": {"notes": ["The parameters are for atoms at rest. Velocities are for the γ ray of 73 keV. The splitting has the sign of eQVzz, for the ground level's tabulated quadrupole moment Q of +751 mb (Stone, IAEA, INDC(NDS)-0833, 2021).", "By Löwdin's projections in the DFT code, Ir's d orbitals hold 8.23 electrons, and dxy + dx²−y² − (dxz + dyz)/2 − dz² is +0.27, with z along the axis of Vzz. These counts move charge from anions to cations, so they compare only between sites with like neighbours, and to about 0.03 electron. A positive imbalance makes Vzz more positive, but uneven p orbitals, which aren't counted, often outweigh it.", "The isomer shift is against Ir metal, from the density at the nucleus by a straight line that is fitted to the measured shifts of 7 sites. So few sites make the known error itself unsure, and five of them are complex ions, which we calculated in salts of our own choice.", "The remaining notes are on the crystal's structure and ground state.", "We don't give the energy above the hull, which is in doubt."]}, "run_times": {"this_property": ["r²SCAN single point with electric field gradients (4 atoms, 9,216 k-points): 9.7 min on 4 vCPUs (Intel Xeon).", "r²SCAN single point with electric field gradients on a coarser k-mesh as a check (4 atoms, 3,584 k-points): 52 s on 4 vCPUs (Intel Xeon).", "r²SCAN single point (4 atoms, 1,920 k-points): 67 s on 4 vCPUs (Intel Xeon).", "Together these used 47 vCPU-minutes."]}}